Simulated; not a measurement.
{"formula": "Tl2InUI6", "space_group": "R3", "property": "electric field gradients and quadrupole couplings", "method": {"name": "r²SCAN+U (U = 1 eV on uranium)", "program": "dft", "known_error": "In our tests on 74 crystals, none a known magnet or with a U, 83 quadrupole couplings lay typically 10% from the measured ones, but small ones can be far off, and in four salts with nearly degenerate d orbitals Fe's Mössbauer splittings were mostly 1.6 to 3 times too large."}, "notes": ["The gradients are for atoms at rest. Vzz is the tensor's principal value of largest size. A coupling is the size of eQVzz/h, for the isotope's tabulated quadrupole moment Q (Stone, IAEA, INDC(NDS)-0833, 2021). A site's number counts its element's sites in the structure's order.", "Spin–orbit coupling is left out, which can move the gradients at and beside Tl, In, U and I. In our tests it moved some heavy elements' by next to nothing, and Bi's in Bi₂Se₃ by over half.", "We haven't compared a gradient at Tl1 and Tl2 with measurement, so the known error doesn't cover it.", "The gradients are those of the magnetic state, whose order, uneven filling of the orbitals or slight distortion can give a site a gradient or an asymmetry that the structure's symmetry forbids. Where it makes a site's atoms differ, the largest is given. An NQR line leaves out the hyperfine field of that order, which would split it.", "The remaining notes are on the crystal's structure and ground state.", "The ground state's moments on uranium are the spins alone, without the orbital moments that spin–orbit coupling brings. The real moments on uranium, and their order, may be quite different, or they may vanish.", "In our tests on UO₂, CeO₂ and CeF₃, the gap in r²SCAN+U was about 1 to 3 eV too narrow (against the measured gaps in Chen and Kaltsoyannis, J. Phys. Chem. C 126, 11426, 2022; Lukens et al., Chemical Science, 2023; and Itoh et al., Journal of Luminescence, 2009).", "With spin–orbit coupling a gap in r²SCAN+U is usually too narrow, so it needn't be nearer the real one than the gap without.", "r²SCAN+U can choose the wrong magnetic order, or give one to a crystal that really has none."], "caution": "Some of these results are doubtful; see the notes after them.", "structure": {"cell": {"a": 8.664, "c": 22.364}, "sites": [["Tl", "3a", 0, 0, 0], ["Tl", "3a", 0, 0, 0.4885], ["In", "3a", 0, 0, 0.1964], ["U", "3a", 0, 0, 0.6888], ["I", "9b", 0.009, 0.3866, 0.4321], ["I", "9b", 0.0525, 0.6805, 0.268]], "relaxed_in": "r²SCAN+U (U = 1 eV on uranium)", "starting_structure": "a calculated one from the Alexandria database"}, "values": {"sites": {"Tl1": {"Vzz_1e21_V_per_m2": 2.32, "asymmetry": 0.0}, "Tl2": {"Vzz_1e21_V_per_m2": 1.3, "asymmetry": 0.0}, "In": {"Vzz_1e21_V_per_m2": 0.81, "asymmetry": 0.0, "isotope": "115In", "quadrupole_coupling_size_MHz": 15.1, "highest_NQR_line_MHz": 2.52}, "U": {"Vzz_1e21_V_per_m2": null}, "I1": {"Vzz_1e21_V_per_m2": 11.4, "asymmetry": 0.95, "Vzz_axis": "towards a neighbouring U", "isotope": "127I", "quadrupole_coupling_size_MHz": 189, "highest_NQR_line_MHz": 50.4}, "I2": {"Vzz_1e21_V_per_m2": -10.8, "asymmetry": 0.82, "Vzz_axis": "at 75° to its shortest bond (to U)", "isotope": "127I", "quadrupole_coupling_size_MHz": 179, "highest_NQR_line_MHz": 48.7}}}, "ground_state": {"method": "r²SCAN+U", "program": "dft", "energy_above_hull_meV_per_atom": 40, "magnetic_order": "ferromagnetic", "kind_of_order_is_decided_in_this_method": false}, "notes_on_the_results": {"notes": ["In 10²¹ V/m², Vzz comes out as +0.12 (asymmetry 0.00) at U. That isn't given as a value, since the f shell may be partly filled, and this calculation can't be relied on for which of its orbitals are filled.", "By Löwdin's projections, I1's p orbital along the axis of Vzz holds 1.69 electrons, and the two across it 1.80 each on average; I2's p orbital along the axis of Vzz holds 1.83 electrons, and the two across it 1.72 each on average. These counts move charge from anions to cations, so they compare only between sites with like neighbours, and to about 0.03 electron. In our tests an imbalance of under 0.2 electron followed the gradient poorly.", "Where the asymmetry is near 1, Vzz's sign and axis say little.", "The remaining notes are on the crystal's structure and ground state.", "The magnetic order is undecided, since the lowest states are too close to rank with confidence. The spins lie 8.7 Å or more apart and hardly couple, so they would be paramagnetic at all but the lowest temperatures.", "The gap depends on the order: in r²SCAN+U and on the same k-points, another state, with opposed spins and no net moment, has a gap that is 0.17 eV wider.", "The electrons with a U may settle in several states, and this is the lowest that a search found in this cell."]}, "run_times": {"this_property": ["r²SCAN+U single point with electric field gradients (10 atoms, 128 k-points, spin-polarised): 52 s on 16 vCPUs (AMD EPYC).", "r²SCAN+U single point (10 atoms, 128 k-points, spin-polarised): 79 s on 16 vCPUs (Intel Xeon).", "Together these used 35 vCPU-minutes."]}}